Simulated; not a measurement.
{"stack_from_the_bottom_up": "Ir2Si-terminated IrSi(101) | 7 atomic planes of N-terminated TiN(111) | Ir2Si-terminated IrSi(101)", "subject": "The electrical resistance and the adhesion of a thin crystalline layer between two conductors, as at the floor of a via in a chip's wiring.", "series": ["Conductors on both sides of 7 atomic planes of N-terminated TiN(111) (what changes is the conductor, and with it the match of the lattices)", "Liners between two crystals of Ir2Si-terminated IrSi(101) (what changes is the liner, which is one sheet, a film of about 1 nm, or a few such films)"], "method": {"structure": "Plane-wave PAW r²SCAN in our DFT code, at 0 K, with a smooth cutoff centred on 570 eV and no spin–orbit coupling. The slab has 288 atoms and 109 Å², with vacuum beyond it and a dipole correction. Its crystals share one plane lattice, at which each bulk was relaxed along the normal. Each lead's outer planes keep that bulk's spacing, and the upper ones move as one block. The rest was relaxed with 8 k-points in the plane and 0.2 eV of Gaussian smearing, without spin.", "search": "The learned potentials PET-MAD-XS and PET-MAD proposed forms, in 495 relaxations and short anneals. Those varied each crystal's translation and twin, and the number of each lead's atoms at its face (by whole formula units), which come from or go to its bulk. 2 of 2 independent searches ended within 0.01 J/m² of PET-MAD's lowest. r²SCAN relaxed 8 forms, and the lowest that kept both leads' crystals whole is given, whose start PET-MAD had put 0.04 J/m² over its own. The faces, their terminations and orientation, and the repeat were chosen, and not searched. The interfaces were kept sharp, so mixing and reaction weren't tried.", "resistance": "Landauer transmission at zero bias between two semi-infinite perfect crystals, from plane-wave PAW DFT in our DFT code, in r²SCAN, PBEsol, LAK (the meta-GGA of Lebeda, Aschebrock and Kümmel) and PBEsol+SOC (with spin–orbit coupling), all on one structure. The junction's potential comes from a slab of 440 atoms, with about 15 Å or more of each crystal, k-points that span 38 Å or more, a Gaussian smearing of 0.1 eV and no search for lower electronic states. Each crystal's potential comes from a bulk run of its own. The plane waves fade out smoothly around 570 eV in r²SCAN, 480 eV in PBEsol, 570 eV in LAK and 480 eV in PBEsol+SOC. The conductance per area, G, is averaged over the electrons' energies at 300 K, with the atoms at rest, and is summed over 470 inequivalent k-points in r²SCAN, which the program refined. With G₁ and G₂ the perfect crystals' ballistic conductances, the specific resistance is 1/G − (1/G₁ + 1/G₂)/2, a formula that takes the arriving electrons' directions to be randomised. 1 fΩ m² is 10⁻¹⁵ Ω m².", "adhesion": "The work of adhesion parts two materials. A bare lead is left with a perfect, pure face, for which any atoms come from or go to its bulk, and a film stays on its other side. Each half keeps the stack's plane lattice, and was shaken and relaxed by r²SCAN, with no search for reconstructions. The energies are single points with 16 k-points and 0.15 eV of smearing, extrapolated to none, each with a search for lower electronic states, which tries other magnetic orders in r²SCAN only. PBEsol and RPBE use r²SCAN's structures, scaled evenly to their own mean volume of the two leads."}, "checks_and_errors": {"resistance": "This method missed its lab check. On sharp joins of 27 pairs of elemental metals, the main method differed from the resistances measured in cold, mostly sputtered multilayers by a factor of 1.8 on average, with 16 too high, and several off by over threefold. A magnet counted by a quarter of the sum of its two spins' resistances. Without the 4 pairs that mix most in those samples the mean factor was 1.6. Where two pairs' measurements differ by over 75%, it ordered them rightly 83% of the time. Through a layer of h-BN it was many orders of magnitude under the one measurement, whose transferred sheet may not have been in clean contact. We found no usable measurement for a conducting liner, a residue or a compound's join. As a second code, SIESTA with TBtrans repeated 88 of our smaller junctions in PBEsol, on the same structures and by the same formula. Of those, 53 had a liner or residue, and 81 were drawn at random. It gave no result on 2 more. It hadn't finished 2 more. Our DFT code's whole resistance differed from SIESTA's by a median 1.9%, and by at most 17%.", "adhesion": "Works of adhesion missed our lab check, on 12 similar pairs, nearly all with Cu. Clean cells at 0 K differed from the measurements, most of which were made hot, by 99% of their size on average (10 too high).", "our_tests_of_these_stacks": "In 12 stacks, longer leads with refined k-points moved the resistance by under 4%, but by 9% through graphene. In eight, denser k-points moved the work by under 1%. Relaxing 4 Å more of each lead moved the work by up to 3%, and the resistance by up to 4% in six joins and by 5, 9 and 21% through three crystalline films. In 11 such stacks drawn at random, a search of twice the effort from another seed found a form over 0.01 J/m² lower once, by 0.08 J/m². The match matters more: Mo(001) | TiN(001) | Mo(001) had about three times the resistance and twice the adhesion with Mo[100] along TiN[110], atom for atom, as with their cube axes aligned, at 8:9 cells. ", "limits": "The film has no vacancies or grain boundaries, and its atoms are at rest, so it lacks a real film's own resistivity, and its resistance needn't rise with its thickness. A real liner is often amorphous, off its formula or oxidised. A small repeat has no widely spaced misfit dislocations, and fixes the crystals' orientation and strain."}, "layers_in_r²SCAN": {"lower IrSi": {"crystal": "MnP type", "axes_of_its_indices_A": [5.5, 3.3, 6.3], "surface_cells": 4, "principal_strains_in_the_plane_percent": [0.7, -0.7], "strain_along_the_normal_percent": 0.0}, "TiN": {"crystal": "rock salt", "surface_cells": 14, "principal_strains_in_the_plane_percent": [1.5, -1.3], "height_from_its_lowest_atom_to_its_highest_A": 7.67, "mean_and_largest_distance_of_an_atom_from_its_crystal's_site_A": [0.11, 0.45], "least_angle_between_its_closest_rows_of_metal_or_Si_atoms_and_those_of_the_crystal_below_deg": 9}, "upper IrSi": {"crystal": "MnP type", "axes_of_its_indices_A": [5.5, 3.3, 6.3], "surface_cells": 4, "principal_strains_in_the_plane_percent": [0.7, -0.7], "strain_along_the_normal_percent": 0.0, "least_angle_between_its_closest_rows_of_metal_or_Si_atoms_and_those_of_the_crystal_below_deg": 9, "orientation": "the lower lead's"}, "atoms_added_to_the_lower_and_the_upper_lead's_perfect_face": [-2, 0]}, "resistance": {"by_method": {"r²SCAN": {"specific_resistance_fOhm_m2": 11.4, "conductance_per_fOhm_m2": 0.06487, "perfect_crystal's_ballistic_conductance_per_fOhm_m2": 0.248, "percent_of_channels_reflected": 73.8, "program's_estimate_of_the_k_sum's_error_in_the_conductance_percent": 1.0}, "PBEsol": {"specific_resistance_fOhm_m2": 10.5, "conductance_per_fOhm_m2": 0.06992, "perfect_crystal's_ballistic_conductance_per_fOhm_m2": 0.26, "percent_of_channels_reflected": 73.1, "program's_estimate_of_the_k_sum's_error_in_the_conductance_percent": 1.0}, "LAK": {"specific_resistance_fOhm_m2": 12.0, "conductance_per_fOhm_m2": 0.06147, "perfect_crystal's_ballistic_conductance_per_fOhm_m2": 0.236, "percent_of_channels_reflected": 73.9, "program's_estimate_of_the_k_sum's_error_in_the_conductance_percent": 1.0}, "PBEsol+SOC": {"specific_resistance_fOhm_m2": 10.2, "conductance_per_fOhm_m2": 0.07051, "perfect_crystal's_ballistic_conductance_per_fOhm_m2": 0.249, "percent_of_channels_reflected": 71.7, "change_in_the_resistance_on_every_other_k_point_percent": 6.5}}, "range_across_methods_as_percent_of_their_mean": 16.9, "what_it_adds_to_a_via_of_10_by_10_nm_in_r²SCAN_ohm": 114}, "adhesion": {"lower IrSi | TiN": {"work_of_adhesion_J_m2": {"r²SCAN": 1.96, "PBEsol": 2.42, "RPBE": 1.3}, "work_functions_of_the_parted_faces_in_r²SCAN_eV": {"lower half": 4.67, "upper half": 6.77}}, "TiN | upper IrSi": {"work_of_adhesion_J_m2": {"r²SCAN": 1.95, "PBEsol": 2.38, "RPBE": 1.27}, "work_functions_of_the_parted_faces_in_r²SCAN_eV": {"lower half": 6.81, "upper half": 4.67}}}, "other_low_forms": [{"r²SCAN_energy_over_the_given_form_J_m2": 0.037, "atoms_added_to_the_lower_and_the_upper_lead's_perfect_face": [0, -2], "r²SCAN_specific_resistance_fOhm_m2": 15.8, "doubts": ["Some of these results are doubtful; see the notes after them."], "notes_on_the_results": {"doubts": ["In r²SCAN: a crystal's potential in the slab strays from its bulk's by over 0.15 eV somewhere, so the slab may be too short."]}}], "with_copper_for_comparison": {"Cu(111) | 7 atomic planes of N-terminated TiN(111) | Cu(111)": {"specific_resistance_fOhm_m2": {"r²SCAN": 2.62, "PBEsol": 2.2, "LAK": 2.89}, "work_of_adhesion_J_m2": {"r²SCAN": 1.85, "PBEsol": 2.19, "RPBE": 0.94}}}, "bonds_and_charges_in_r²SCAN": {"lower IrSi | TiN": {"about": "The lower IrSi's first layer here also takes in atoms from beneath its outermost ones, and the spacing counts from the mean height of them all.", "their_ranges_of_heights_A": [1.46, 0.62], "pairs_of_the_two_materials": {"Si-N": {"shortest_A": 1.75, "within_2.18_A": {"per_nm2": 7.4, "mean_A": 1.79}}, "Si-Ti": {"shortest_A": 2.78, "within_3.07_A": {"per_nm2": 3.7, "mean_A": 2.93}}, "Ir-N": {"shortest_A": 1.96, "within_2.54_A": {"per_nm2": 7.4, "mean_A": 2.07}}, "Ir-Ti": {"shortest_A": 2.8, "within_3.43_A": {"per_nm2": 10.1, "mean_A": 3.13}}}, "atoms_at_the_interface": {"lower IrSi": {"Ir": {"atoms": 7, "mean_bader_charge_e": -1.07, "mean_hirshfeld_moment_muB": 0.0}, "Si": {"atoms": 7, "mean_bader_charge_e": 1.91, "mean_hirshfeld_moment_muB": 0.0}}, "TiN": {"N": {"atoms": 14, "mean_bader_charge_e": -1.67, "mean_hirshfeld_moment_muB": 0.0}}}}, "TiN | upper IrSi": {"about": "The upper IrSi's first layer here also takes in atoms from beneath its outermost ones, and the spacing counts from the mean height of them all.", "their_ranges_of_heights_A": [0.28, 1.16], "pairs_of_the_two_materials": {"N-Si": {"shortest_A": 1.75, "within_2.18_A": {"per_nm2": 5.5, "mean_A": 1.78}}, "N-Ir": {"shortest_A": 1.98, "within_2.54_A": {"per_nm2": 8.3, "mean_A": 2.09}}, "Ti-Si": {"shortest_A": 2.98, "within_3.07_A": {"per_nm2": 1.8, "mean_A": 2.99}}, "Ti-Ir": {"shortest_A": 2.91, "within_3.43_A": {"per_nm2": 7.4, "mean_A": 3.09}}}, "atoms_at_the_interface": {"TiN": {"N": {"atoms": 14, "mean_bader_charge_e": -1.6, "mean_hirshfeld_moment_muB": 0.0}}, "upper IrSi": {"Ir": {"atoms": 8, "mean_bader_charge_e": -1.06, "mean_hirshfeld_moment_muB": 0.0}, "Si": {"atoms": 8, "mean_bader_charge_e": 1.73, "mean_hirshfeld_moment_muB": 0.0}}}}, "the leads' deeper relaxed planes": {"lower IrSi": {"Si": {"atoms": 16, "mean_bader_charge_e": 1.44, "mean_hirshfeld_moment_muB": 0.0}, "Ir": {"atoms": 16, "mean_bader_charge_e": -1.29, "mean_hirshfeld_moment_muB": 0.0}}, "upper IrSi": {"Si": {"atoms": 16, "mean_bader_charge_e": 1.41, "mean_hirshfeld_moment_muB": 0.0}, "Ir": {"atoms": 16, "mean_bader_charge_e": -1.32, "mean_hirshfeld_moment_muB": 0.0}}}, "net_bader_charge_e_per_nm2": {"lower IrSi": 7.5, "TiN": -13.6, "upper IrSi": 6.1}}, "notes": ["In r²SCAN, PBEsol, LAK and PBEsol+SOC: a crystal's potential in the slab strays from its bulk's by over 0.15 eV somewhere, so the slab may be too short."], "structure": {"about": "The relaxed slab. Its first 48 atoms and its next 48 are perfect crystal, which the lower and the upper lead continue.", "cell_A": [[10.6633, 0.0, 0.0], [2.5708, 10.2032, 0.0], [0.0, 0.0, 46.0]], "atoms_A": [["Si", 9.671, 1.046, 11.394], ["Si", 5.624, 6.148, 11.394], ["Si", 3.601, 8.699, 11.394], ["Si", 7.647, 3.597, 11.394], ["Si", 9.41, 9.053, 10.868], ["Si", 2.793, 3.952, 10.868], ["Si", 11.433, 6.502, 10.868], ["Si", 4.816, 1.401, 10.868], ["Ir", 11.803, 8.861, 10.665], ["Ir", 5.186, 3.759, 10.665], ["Ir", 3.163, 6.31, 10.665], ["Ir", 7.209, 1.209, 10.665], ["Ir", 7.479, 7.575, 10.654], ["Ir", 0.862, 2.473, 10.654], ["Ir", 9.502, 5.024, 10.654], ["Ir", 5.456, 10.125, 10.654], ["Ir", 10.02, 7.485, 8.96], ["Ir", 3.403, 2.383, 8.96], ["Ir", 1.38, 4.934, 8.96], ["Ir", 7.997, 10.036, 8.96], ["Ir", 5.695, 6.198, 8.949], ["Ir", 9.742, 1.097, 8.949], ["Ir", 7.719, 3.648, 8.949], ["Ir", 3.672, 8.749, 8.949], ["Si", 8.089, 6.006, 8.746], ["Si", 1.472, 0.905, 8.746], ["Si", 10.112, 3.456, 8.746], ["Si", 6.066, 8.557, 8.746], ["Si", 5.257, 3.81, 8.22], ["Si", 11.874, 8.912, 8.22], ["Si", 7.28, 1.259, 8.22], ["Si", 3.234, 6.361, 8.22], ["Si", 9.334, 9.017, 7.24], ["Si", 2.717, 3.915, 7.24], ["Si", 11.357, 6.466, 7.24], ["Si", 4.74, 1.365, 7.24], ["Si", 6.503, 6.821, 6.714], ["Si", 10.549, 1.719, 6.714], ["Si", 8.526, 4.27, 6.714], ["Si", 4.48, 9.371, 6.714], ["Ir", 8.896, 6.629, 6.511], ["Ir", 2.279, 1.527, 6.511], ["Ir", 10.919, 4.078, 6.511], ["Ir", 6.873, 9.179, 6.511], ["Ir", 4.572, 5.342, 6.5], ["Ir", 8.618, 0.241, 6.5], ["Ir", 6.595, 2.791, 6.5], ["Ir", 2.548, 7.893, 6.5], ["Si", 4.739, 3.509, 33.543], ["Si", 11.356, 8.61, 33.543], ["Si", 6.762, 0.958, 33.543], ["Si", 2.716, 6.06, 33.543], ["Si", 7.57, 5.705, 34.069], ["Si", 0.953, 0.604, 34.069], ["Si", 9.594, 3.154, 34.069], ["Si", 5.547, 8.256, 34.069], ["Ir", 5.177, 5.897, 34.272], ["Ir", 9.223, 0.796, 34.272], ["Ir", 7.2, 3.346, 34.272], ["Ir", 3.154, 8.448, 34.272], ["Ir", 9.502, 7.184, 34.283], ["Ir", 2.885, 2.082, 34.283], ["Ir", 11.525, 4.633, 34.283], ["Ir", 7.479, 9.734, 34.283], ["Ir", 6.96, 7.274, 35.977], ["Ir", 11.007, 2.172, 35.977], ["Ir", 8.984, 4.723, 35.977], ["Ir", 4.937, 9.824, 35.977], ["Ir", 11.285, 8.56, 35.988], ["Ir", 4.668, 3.458, 35.988], ["Ir", 2.645, 6.009, 35.988], ["Ir", 6.691, 0.908, 35.988], ["Si", 8.892, 8.752, 36.191], ["Si", 2.275, 3.65, 36.191], ["Si", 10.915, 6.201, 36.191], ["Si", 4.298, 1.1, 36.191], ["Si", 9.152, 0.745, 36.717], ["Si", 5.106, 5.847, 36.717], ["Si", 3.083, 8.398, 36.717], ["Si", 7.129, 3.296, 36.717], ["Si", 7.646, 5.741, 37.697], ["Si", 1.029, 0.64, 37.697], ["Si", 9.669, 3.19, 37.697], ["Si", 5.623, 8.292, 37.697], ["Si", 10.478, 7.938, 38.223], ["Si", 3.861, 2.836, 38.223], ["Si", 1.837, 5.387, 38.223], ["Si", 5.884, 0.285, 38.223], ["Ir", 8.084, 8.13, 38.426], ["Ir", 1.467, 3.028, 38.426], ["Ir", 10.107, 5.579, 38.426], ["Ir", 3.49, 0.477, 38.426], ["Ir", 12.409, 9.416, 38.437], ["Ir", 5.792, 4.314, 38.437], ["Ir", 3.769, 6.865, 38.437], ["Ir", 7.815, 1.764, 38.437], ["N", 4.427, 0.109, 18.904], ["N", 9.824, 9.696, 18.728], ["N", 12.737, 8.878, 18.875], ["N", 4.981, 8.144, 18.797], ["N", 7.792, 7.297, 18.741], ["N", 10.635, 6.751, 18.817], ["N", 2.708, 5.896, 18.737], ["N", 5.819, 5.236, 18.914], ["N", 8.768, 4.745, 18.367], ["N", 11.217, 3.751, 18.736], ["N", 3.521, 2.968, 18.791], ["N", 6.516, 2.282, 18.988], ["N", 9.306, 1.714, 18.92], ["N", 1.451, 0.856, 18.681], ["Ti", 3.175, 1.304, 19.818], ["Ti", 6.011, 0.645, 20.001], ["Ti", 11.53, 10.168, 19.673], ["Ti", 3.702, 9.335, 19.856], ["Ti", 6.621, 8.605, 19.833], ["Ti", 9.455, 8.018, 19.774], ["Ti", 12.265, 7.217, 19.841], ["Ti", 4.483, 6.387, 19.731], ["Ti", 7.335, 5.728, 20.029], ["Ti", 10.229, 5.129, 19.874], ["Ti", 2.308, 4.213, 19.775], ["Ti", 5.21, 3.518, 19.642], ["Ti", 8.076, 2.752, 20.042], ["Ti", 10.961, 2.093, 19.958], ["N", 5.337, 9.831, 21.124], ["N", 8.202, 9.096, 21.125], ["N", 11.057, 8.429, 21.1], ["N", 3.294, 7.645, 21.078], ["N", 6.122, 6.915, 21.14], ["N", 8.987, 6.211, 21.154], ["N", 11.842, 5.484, 21.083], ["N", 4.034, 4.735, 21.051], ["N", 6.899, 4.02, 21.175], ["N", 9.741, 3.323, 21.176], ["N", 1.947, 2.547, 21.086], ["N", 4.807, 1.843, 21.14], ["N", 7.712, 1.118, 21.17], ["N", 10.55, 0.372, 21.115], ["Ti", 1.56, 0.893, 22.328], ["Ti", 4.388, 0.095, 22.374], ["Ti", 9.831, 9.628, 22.32], ["Ti", 12.712, 8.891, 22.296], ["Ti", 4.908, 8.105, 22.338], ["Ti", 7.805, 7.463, 22.368], ["Ti", 10.607, 6.652, 22.327], ["Ti", 2.803, 6.008, 22.264], ["Ti", 5.698, 5.193, 22.339], ["Ti", 8.577, 4.502, 22.435], ["Ti", 11.41, 3.794, 22.331], ["Ti", 3.571, 3.016, 22.289], ["Ti", 6.473, 2.392, 22.404], ["Ti", 9.348, 1.53, 22.385], ["N", 3.687, 9.348, 23.525], ["N", 6.549, 8.628, 23.591], ["N", 9.404, 7.909, 23.565], ["N", 12.29, 7.175, 23.517], ["N", 4.472, 6.468, 23.544], ["N", 7.336, 5.712, 23.607], ["N", 10.197, 5.011, 23.594], ["N", 2.405, 4.259, 23.497], ["N", 5.27, 3.536, 23.57], ["N", 8.114, 2.801, 23.62], ["N", 10.985, 2.064, 23.548], ["N", 3.179, 1.358, 23.561], ["N", 6.046, 0.621, 23.57], ["N", 11.483, 10.092, 23.55], ["Ti", 10.558, 0.32, 24.831], ["Ti", 5.341, 9.862, 24.813], ["Ti", 8.169, 9.086, 24.906], ["Ti", 11.07, 8.388, 24.706], ["Ti", 3.233, 7.606, 24.905], ["Ti", 6.119, 6.927, 24.868], ["Ti", 8.995, 6.197, 24.93], ["Ti", 11.845, 5.425, 24.751], ["Ti", 4.046, 4.764, 24.673], ["Ti", 6.905, 4.022, 25.095], ["Ti", 9.773, 3.276, 24.86], ["Ti", 1.944, 2.517, 24.869], ["Ti", 4.794, 1.868, 24.807], ["Ti", 7.654, 1.119, 24.947], ["N", 12.647, 8.872, 25.757], ["N", 4.861, 8.225, 25.969], ["N", 7.754, 7.437, 25.835], ["N", 10.714, 6.614, 26.037], ["N", 2.825, 5.926, 25.765], ["N", 5.658, 5.246, 25.832], ["N", 8.613, 4.541, 25.927], ["N", 11.44, 3.779, 25.791], ["N", 3.61, 3.12, 25.883], ["N", 6.417, 2.27, 25.884], ["N", 9.368, 1.597, 25.929], ["N", 1.54, 0.847, 25.78], ["N", 4.402, 0.215, 25.96], ["N", 9.872, 9.561, 25.788], ["Ir", 1.146, 3.309, 27.678], ["Ir", 7.861, 7.941, 27.804], ["Ir", 1.03, 0.649, 27.686], ["Ir", 9.484, 5.289, 27.655], ["Ir", 5.596, 4.488, 27.757], ["Ir", 12.286, 9.03, 27.818], ["Ir", 6.929, 1.717, 27.836], ["Ir", 3.141, 6.386, 27.736], ["Si", 3.344, 3.878, 27.461], ["Si", 9.905, 9.488, 27.566], ["Si", 4.943, 0.211, 27.622], ["Si", 11.459, 6.817, 27.686], ["Si", 6.025, 6.559, 28.592], ["Si", 9.294, 1.189, 27.682], ["Si", 7.827, 3.894, 28.625], ["Si", 4.152, 8.555, 27.574], ["Si", 2.055, 1.541, 29.485], ["Si", 8.432, 6.356, 29.495], ["Si", 6.544, 8.953, 29.455], ["Si", 10.416, 3.872, 29.427], ["Si", 4.59, 3.481, 29.872], ["Si", 11.349, 8.589, 29.951], ["Si", 6.756, 0.813, 30.039], ["Si", 2.64, 6.098, 29.985], ["Ir", 2.122, 3.832, 30.233], ["Ir", 9.0, 8.668, 30.248], ["Ir", 4.366, 1.017, 29.96], ["Ir", 10.836, 6.206, 30.107], ["Ir", 6.534, 4.971, 30.291], ["Ir", 2.614, 10.066, 30.162], ["Ir", 8.783, 2.18, 29.924], ["Ir", 4.495, 7.756, 29.859], ["Ir", 4.053, 5.084, 31.83], ["Ir", 10.718, 10.166, 31.856], ["Ir", 6.039, 2.488, 31.792], ["Ir", 2.066, 7.584, 31.796], ["Ir", 8.406, 6.29, 31.898], ["Ir", 1.874, 1.218, 31.838], ["Ir", 10.305, 3.757, 31.826], ["Ir", 6.255, 8.93, 31.818], ["Si", 6.006, 6.571, 32.073], ["Si", 10.095, 1.4, 31.987], ["Si", 7.972, 3.948, 32.036], ["Si", 3.907, 9.104, 31.999], ["Si", 8.828, 8.709, 32.599], ["Si", 2.19, 3.617, 32.588], ["Si", 10.843, 6.161, 32.572], ["Si", 4.24, 1.07, 32.559], ["Ir", 7.243, 9.565, 17.052], ["Ir", 10.516, 7.57, 16.962], ["Ir", 2.817, 1.957, 17.117], ["Ir", 6.561, 2.719, 17.077], ["Ir", 2.486, 8.499, 16.887], ["Ir", 5.165, 5.391, 17.058], ["Ir", 9.157, 1.396, 16.894], ["Si", 9.915, 3.629, 17.55], ["Si", 4.875, 7.853, 17.074], ["Si", 8.384, 6.248, 17.44], ["Si", 0.73, 0.574, 17.041], ["Si", 2.961, 6.15, 17.019], ["Si", 4.495, 3.237, 16.086], ["Si", 6.95, 0.247, 17.092], ["Si", 10.518, 5.941, 15.443], ["Si", 4.059, 0.8, 15.449], ["Si", 8.658, 8.395, 15.589], ["Si", 1.742, 3.286, 15.534], ["Si", 7.586, 3.641, 15.168], ["Si", 3.683, 8.771, 14.866], ["Si", 5.626, 6.109, 14.911], ["Si", 10.002, 1.228, 14.759], ["Ir", 10.019, 3.703, 15.143], ["Ir", 6.058, 8.429, 14.938], ["Ir", 8.017, 6.036, 15.006], ["Ir", 1.714, 0.824, 14.748], ["Ir", 5.887, 2.045, 14.557], ["Ir", 12.315, 7.35, 14.702], ["Ir", 3.386, 4.965, 14.948], ["Ir", 10.453, 9.879, 14.883], ["Ir", 8.396, 2.13, 13.158], ["Ir", 4.283, 7.132, 13.121], ["Ir", 6.302, 4.605, 13.111], ["Ir", 12.943, 9.755, 13.078], ["Ir", 4.07, 0.638, 13.041], ["Ir", 10.529, 5.897, 13.073], ["Ir", 1.907, 3.428, 13.127], ["Ir", 8.629, 8.387, 13.148], ["Si", 6.496, 0.516, 12.875], ["Si", 2.279, 5.76, 12.894], ["Si", 4.332, 3.081, 12.967], ["Si", 11.006, 8.279, 12.922], ["Si", 6.129, 8.559, 12.386], ["Si", 10.178, 3.517, 12.373], ["Si", 1.628, 0.983, 12.352], ["Si", 8.131, 6.04, 12.387]]}, "run_times": ["r²SCAN relaxation of a bulk crystal, in our DFT code, 2 runs (2 to 8 atoms): 5 to 45 s each on 8 vCPUs (AMD EPYC).", "r²SCAN relaxation of the bulk crystals on their common plane lattice, in our DFT code (8 atoms): 575 s on 16 vCPUs (Intel Xeon).", "search for the stack's forms with the learned potentials PET-MAD-XS and PET-MAD, 2 runs (290 atoms): 2,071 to 2,333 s each on 16 vCPUs (Intel Xeon).", "r²SCAN relaxation of the stack, in our DFT code, 8 runs (288 to 292 atoms): 55 to 110 s each on one H100.", "r²SCAN single point of a strained bulk crystal, in our DFT code (8 atoms): 1,049 s on 16 vCPUs (Intel Xeon).", "r²SCAN single point, in our DFT code, 6 runs (96 to 288 atoms): 178 to 753 s each on one H100.", "r²SCAN relaxation of one of the parted halves, in our DFT code, 2 runs (96 atoms): 406 to 1,166 s each on 16 vCPUs (AMD EPYC, Intel Xeon).", "r²SCAN single point, in our DFT code, in which at least one calculation stopped for want of memory, 2 runs: 569 to 1,623 s each on 16 vCPUs (AMD EPYC, Intel Xeon).", "PBEsol relaxation of a bulk crystal, in our DFT code (8 atoms): 86 s on 16 vCPUs (Intel Xeon).", "PBEsol single point, in our DFT code, in which at least one calculation stopped for want of memory, 2 runs: 181 to 248 s each on 16 vCPUs (AMD EPYC, Intel Xeon).", "PBEsol single point, in our DFT code (96 atoms): 575 s on 32 vCPUs (Intel Xeon).", "RPBE relaxation of a bulk crystal, in our DFT code (8 atoms): 26 s on 16 vCPUs (AMD EPYC).", "RPBE single point, in our DFT code, in which at least one calculation stopped for want of memory, 2 runs: 203 to 233 s each on 16 vCPUs (AMD EPYC).", "RPBE single point, in our DFT code, 5 runs (96 to 288 atoms): 39 to 111 s each on one H100.", "r²SCAN relaxation of one of the parted halves, in our DFT code, 2 runs (192 to 194 atoms): 32 to 36 s each on one H100.", "PBEsol single point, in our DFT code, 4 runs (96 to 288 atoms): 37 to 98 s each on one H100.", "PBEsol single point of a strained bulk crystal, in our DFT code (8 atoms): 288 s on 16 vCPUs (Intel Xeon).", "RPBE single point of a strained bulk crystal, in our DFT code (8 atoms): 303 s on 16 vCPUs (Intel Xeon).", "r²SCAN transmission in our DFT code, 4 runs (440 atoms): 320 to 1,727 s each on one H100.", "PBEsol transmission in our DFT code, 2 runs (440 atoms): 250 to 973 s each on one H100.", "LAK transmission in our DFT code, 2 runs (440 atoms): 309 to 1,939 s each on one H100.", "transmission in our DFT code, with no result as it ran out of memory: 229 s on one H100.", "PBEsol+SOC transmission in our DFT code, in which at least one calculation stopped for want of memory, 2 runs: 3 to 8 s each on 32 vCPUs (AMD EPYC 9755, Intel Xeon).", "PBEsol+SOC transmission in our DFT code (440 atoms): 2,598 s on one H100.", "transmission in our DFT code, with no result as it passed its time limit: 7,204 s on one H100."]}